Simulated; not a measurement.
{"formula": "HfRhIrAl", "space_group": "F-43m", "property": "magnetic ground state among collinear orders", "method": {"name": "r²SCAN", "program": "dft", "known_error": "On metals with no moment on V to Ni or in an f shell in our tests, it told rightly whether a magnet has a net moment or is an antiferromagnet in 4 of 7, gave moments to 7 of 18 that have no magnetic order, and made weak magnets' moments several times too large. Its competing phases and elements may have used any of our builds. Put on one zero, their energies agreed within 0.13 meV per atom in nine of ten, but about one magnetic run in fifty ended in another state."}, "notes": ["The moments are spins alone, and a site's is that within a sphere whose radius is about 0.4 of its atom's shortest bond.", "The values with spin–orbit coupling rest on a further run, with no atom moved and the spins started along c. All the others leave it out."], "caution": "Some of these results are doubtful; see the notes after them.", "structure": {"cell": {"a": 6.282}, "sites": [["Hf", "4a", 0, 0, 0], ["Rh", "4c", 0.25, 0.25, 0.25], ["Ir", "4d", 0.75, 0.75, 0.75], ["Al", "4b", 0.5, 0.5, 0.5]], "relaxed_in": "r²SCAN", "starting_structure": "a calculated one from the Alexandria database"}, "values": {"magnetic_order": "ferromagnetic", "kind_of_order_is_decided_in_this_method": false, "net_moment_μB_per_formula_unit": 0.36, "magnetisation_T": 0.068, "site_moments_μB": {"Rh": 0.23, "Ir": 0.12}, "spin_polarisation_at_fermi_level_percent": -26, "with_spin_orbit": {"sizes_of_spin_moments_μB": {"Rh": 0.26}, "net_spin_moment_μB_per_formula_unit": 0.41}, "without_it_on_the_same_k_points": {"sizes_of_spin_moments_μB": {"Rh": 0.24}, "net_spin_moment_μB_per_formula_unit": 0.37}, "list_of_orders": [{"order": "parallel spins", "energy_meV_per_magnetic_atom": 0}, {"order": "spins opposed in 2/3 of the Rh–Rh pairs at 4.44 Å", "energy_meV_per_magnetic_atom": 4.7}, {"order": "no moments", "energy_meV_per_magnetic_atom": 5.6}]}, "ground_state": {"method": "r²SCAN", "program": "dft", "energy_above_hull_meV_per_atom": 49}, "notes_on_the_results": {"notes": ["By their coarse meshes of k-points, the list's energies can be several meV off.", "The polarisation is averaged over about 0.1 eV, and is negative since it favours the minority spin.", "The magnetic order is undecided, since the lowest states are too close to rank with confidence. One of them has opposed spins and no net moment, and the values are for another. DFT often gives a metal weak moments that the real one lacks, so this one's may not be real.", "This is the lowest state found from five collinear starts. The list's distances and energies, per Rh or Ir atom, are from rougher runs with fewer k-points, on the structure relaxed from parallel spins. With the full k-points, and relaxed only where that promised a gain, the best other state lies 1.5 meV per Rh or Ir atom higher."]}}